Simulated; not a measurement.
{"step": "Ti(C2H5)(CH3)Cl2* + H* → Ti(CH3)Cl2* + C2H6*", "face": "Al₃Ti(110)", "about": "Part of a network of reactions for the thermal atomic layer deposition of Al3Ti on itself. The slab was cut from the crystal at rev-vdW-DF2's lattice (a = 3.833, c = 8.610 Å), and is 8.1 Å thick, with its lowest 57% of atoms held and Al outermost. In rev-vdW-DF2 it had the lowest surface energy of 23 endings of 9 low-index faces that aren't polar, each in its smallest cell, at chemical potentials midway between those of the film's equilibria with its two neighbouring solids. In rev-vdW-DF2's tests of this slab with Cl, CO and an adatom, a finer k-mesh than the energies' moved an energy of adsorption by up to 0.03 eV (1.9%), a wider cell (where the site was the same) by 0.007 eV (0.5%), and more held layers by 0.07 eV (4.5%), where the percentages are of those energies' mean size.", "method": "Plane-wave PAW DFT in our DFT code. rev-vdW-DF2 made the structures and vibrations, from starts that learned potentials proposed, and r²SCAN+rVV10, optB88-vdW and RPBE are single points on those structures. optB88-vdW is close kin to rev-vdW-DF2, so their agreement shows little, and RPBE has no dispersion, so it binds large fragments too weakly. A star marks what is adsorbed. Each fragment is alone in its cell on a clean face, where a film that grows is crowded and rough. Energies are electronic, with no zero-point energy unless they say so. The slab is Al66Ti18, with its lowest 48 atoms held, in a cell of 1.40 nm² by 25 Å, with a dipole correction. Its k-mesh is 2×2 shifted for structures and 3×3 shifted for energies, which are extrapolated from a Gaussian smearing of 0.2 eV. Each energy had a search for lower electronic states. rev-vdW-DF2's also tested for a magnet, and the other methods have spin only where it found one. Wavenumbers are with the slab held still, so by the reduced mass the stretch of a bond to one of its atoms is too low, by up to about half where that atom is much the lighter. Reactants and products are each at their lowest found, and apart, from runs that aren't among those timed here. Atoms count as bonded within 1.22 times the sum of their covalent radii plus 0.1 Å, and hollows of different stacking aren't told apart.", "search": "The learned potential PET-MAD began 18 scans and 40 guesses with the bonds half made, and refined the lowest, which it also tried at 24 other places. Another learned potential climbed from 32 copies of the lowest tops. DFT tried 4 of the lowest paths, and a lower one may exist. Moves between sites and conformers are taken to be faster than the step. One calculator jumped between all these structures, which is the likely cause of any warning on its trajectory's energy.", "known_errors": ["Against 15 barriers of small molecules on Ru, Rh, Ir and NiAl, derived from measurements (three are those of functionals that match molecular beams, one of them RPBE), the mean absolute error was 0.41 eV (46% of the mean size) in rev-vdW-DF2, 0.50 (55%) in r²SCAN+rVV10, 0.35 (39%) in optB88-vdW and 0.16 (18%) in RPBE. On average rev-vdW-DF2 put the 7 from the gas 0.56 eV (77%) too low, the 5 splittings on the surface 0.29 eV (31%) too low and the 3 recombinations 0.28 eV (22%) too high. In rev-vdW-DF2, 29 differences between them of over 0.2 eV (0.87 on average) were 58% off, and 86% had the right sign. So rev-vdW-DF2 missed our pass mark (0.2 eV and 25%, with differences under 50% off and 85% right in sign). RPBE met it. Trends between faces are barely tested. No measured case had a halogen, a precursor or a large ligand, or was on Mo or a silicide.", "In all 26 whole reactions that were checked against tabulated enthalpies (of metal halides, carbonyls and RuO₄), all four methods put the way from the gaseous precursor to the film too far uphill, by a mean 1.6 to 1.9 eV a molecule (47% to 57% of the mean size). Their spread doesn't show this error, and how it's shared among the steps is unknown.", "A random 162 steps were searched again on PET-MAD alone, about three times as hard and from another seed. In rev-vdW-DF2 its top was over 0.1 eV lower (about 14% of a typical barrier) in 24, and that much higher in 11. Only 10 of the lower ones were converged saddles that lead to the products, and those were at most 0.5 eV lower.", "As a test of the program alone, VASP made r²SCAN+rVV10 single points on the same structures for 1099 steps of smaller fragments without spin. Its barriers differed from our DFT code's by a mean 0.004 eV (0.6% of their mean size), and by at most 0.03."], "outcome": "The top is a saddle that was converged on DFT's forces, with a negative curvature along its mode. DFT relaxations from its two sides gave the structures before and after it. Those could stop at 0.05 eV/Å, so either may be a shelf and no true minimum.", "top_above_the_reactants_eV": {"rev-vdW-DF2": 0.84, "r²SCAN+rVV10": 0.87, "optB88-vdW": 0.83, "RPBE": 0.59, "range": "0.28 eV, 36% of their mean size (0.04 eV without RPBE)"}, "reaction_energy_eV": {"rev-vdW-DF2": -0.24, "r²SCAN+rVV10": -0.34, "optB88-vdW": -0.27, "RPBE": -0.82, "range": "0.58 eV, 139% of their mean size (0.10 eV without RPBE)", "signs": "agree"}, "rates": {"about": "By transition-state theory, at kT/h over the highest in free energy of the top and the two sides, with no tunnelling, diffusion or count of equivalent paths. Where two fragments meet, a constant is per site, and is to be multiplied by both coverages. The adsorbate's atoms vibrate harmonically on a rigid slab, with imaginary modes and those under 50 cm⁻¹ raised to that, which understates the entropy of what is loosely bound.", "°C": [200, 300, 400], "forward": {"rev-vdW-DF2_zero_point_change_to_the_top_eV": -0.01, "rev-vdW-DF2_prefactor_over_the_top_at_300_°C_per_s": "2.2e+13", "log10_rate_constant_per_s": {"rev-vdW-DF2": [4.4, 6.0, 7.1], "r²SCAN+rVV10": [4.1, 5.8, 7.0], "optB88-vdW": [4.5, 6.1, 7.2], "RPBE": [7.1, 8.3, 9.1], "range": [3.0, 2.5, 2.1], "range_without_RPBE": [0.4, 0.3, 0.2]}}, "backward": {"rev-vdW-DF2_zero_point_change_to_the_top_eV": -0.12, "rev-vdW-DF2_prefactor_over_the_top_at_300_°C_per_s": "1.8e+10", "log10_rate_constant_per_s": {"rev-vdW-DF2": [-0.1, 1.7, 3.0], "r²SCAN+rVV10": [-1.3, 0.7, 2.1], "optB88-vdW": [-0.2, 1.6, 2.9], "RPBE": [-3.5, -1.1, 0.6], "range": [3.4, 2.8, 2.4], "range_without_RPBE": [1.2, 1.0, 0.9]}}}, "in_rev-vdW-DF2": {"apart": {"Ti(C2H5)(CH3)Cl2*": "Ti to 4 Al and 1 Ti; C to 1 Al (×2); Cl to 1 Al (×2)", "H*": "H to 2 Al and 1 Ti", "Ti(CH3)Cl2*": "Ti to 4 Al and 1 Ti; C to 1 Al; Cl to 1 Al (×2)", "C2H6*": "no bond to the slab"}, "along_the_path": {"before": {"eV_against_the_top_on_the_structures_mesh": -0.14, "parting_Ti1–C2_Å": 2.2, "forming_C2–H15_Å": 2.11, "bonded": "Ti to 4 Al and 1 Ti; C to 1 Al; Cl to 1 Al (×2); H to 1 Al"}, "top": {"eV_against_the_top_on_the_structures_mesh": 0.0, "parting_Ti1–C2_Å": 2.35, "forming_C2–H15_Å": 1.58, "bonded": "Ti to 4 Al and 1 Ti; C to 1 Al; Cl to 1 Al (×2); H to 1 Al"}, "after": {"eV_against_the_top_on_the_structures_mesh": -1.06, "parting_Ti1–C2_Å": 4.69, "forming_C2–H15_Å": 1.1, "bonded": "Ti to 4 Al and 1 Ti; C to 1 Al; Cl to 1 Al (×2)"}}, "at_the_top": {"bonds_to_the_slab_Å": {"Ti1–Al(s)": [2.72, 2.8, 3.06, 3.19], "Ti1–Ti(s)": [2.9], "C9–Al(s)": [2.1], "Cl13–Al(s)": [2.38], "Cl14–Al(s)": [2.3], "H15–Al(s)": [1.85]}, "own_bonds_Å": {"Ti1–C2": 2.35, "C2–C5": 1.52, "Ti1–C9": 2.42, "Ti1–Cl13": 2.51, "Ti1–Cl14": 2.54, "Ti1–H15": 1.78}, "bader_charge_e": -1.67, "bader_charges_e": {"Ti1": 1.3, "C2": -0.24, "C5": 0.03, "C9": -0.72, "Cl13": -0.78, "Cl14": -0.79}, "work_function_eV": {"clean": 4.3, "with_it": 4.3}, "d_band_centre_of_the_bonded_atoms_when_clean_eV": 1.23, "largest_move_of_a_slab_atom_Å": 0.2, "wavenumbers_cm-1": "680i 48 73 80 103 141 144 151 158 176 192 209 227 245 264 269 290 326 347 405 586 641 670 764 886 954 994 1115 1204 1215 1350 1365 1386 1396 1436 1444 1613 2859 2893 2918 2944 2972 2985 3004 3006", "structure_Å": "Ti1 0.00 0.00 1.59; C2 1.38 0.88 3.26; H3 0.86 0.24 3.99; H4 2.36 0.43 3.06; C5 1.51 2.31 3.78; H6 2.09 2.34 4.72; H7 0.53 2.77 3.98; H8 2.03 2.95 3.05; C9 -1.63 1.65 2.27; H10 -2.65 1.31 2.52; H11 -0.98 1.23 3.07; H12 -1.57 2.74 2.43; Cl13 -1.86 -1.50 2.34; Cl14 1.37 -2.01 2.32; H15 1.03 1.43 1.82; Ti(s) -0.24 -0.26 -1.30; Al(s) 1.14 1.93 0.04; Al(s) -1.64 -2.31 0.12; Al(s) -1.61 1.81 0.17; Al(s) 1.12 -2.40 0.07"}}, "doubts": ["Some of these results are doubtful; see the notes after them."], "notes_on_the_results": {"doubts": ["Ti(CH3)Cl2* has a moment in r²SCAN+rVV10 that differs from rev-vdW-DF2's by over 2 μB, so that energy may include the slab's own magnetism."]}, "run_times": ["a search for a fragment's poses with the learned potential PET-MAD (98 atoms): 1,459 s on 16 vCPUs (Intel Xeon).", "a search for a step's saddles with the learned potential PET-MAD (99 atoms): 2,018 s on 16 vCPUs (Intel Xeon).", "rev-vdW-DF2 search for a saddle and its ends in our DFT code, with the learned potential PET-MAD choosing the steps, 2 runs (99 atoms): 504 to 753 s each on 16 vCPUs (AMD EPYC).", "rev-vdW-DF2 relaxation of a slab in our DFT code (84 atoms): 22 s on 16 vCPUs (AMD EPYC).", "rev-vdW-DF2 single point on a slab in our DFT code, with a search for lower electronic states, 3 runs (84 to 99 atoms): 16 to 599 s each on 16 vCPUs (AMD EPYC, Intel Xeon).", "r²SCAN+rVV10 single point on a slab in our DFT code, with a search for lower electronic states, 2 runs (84 to 99 atoms): 87 to 224 s each on 16 vCPUs (AMD EPYC).", "optB88-vdW single point on a slab in our DFT code, with a search for lower electronic states, 2 runs (84 to 99 atoms): 23 to 47 s each on 16 vCPUs (AMD EPYC).", "RPBE single point on a slab in our DFT code, with a search for lower electronic states, 2 runs (84 to 99 atoms): 21 to 32 s each on 16 vCPUs (AMD EPYC).", "searches for saddles and their ends with a learned potential, and not DFT (99 atoms): 13 s on one shared H100.", "rev-vdW-DF2 force constants of an adsorbate by finite differences in our DFT code, 3 runs (99 atoms): 357 to 555 s each on 16 vCPUs (AMD EPYC, Intel Xeon)."]}